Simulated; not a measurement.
{"formula": "BaCoIrO6", "space_group": "P312", "property": "electric field gradients and quadrupole couplings", "method": {"name": "r²SCAN+U (U = 2.3 eV on Co)", "program": "dft", "known_error": "These runs use the DFT code's usual PAW data, as the ground state did."}, "notes": ["The gradients are for atoms at rest. Vzz is the tensor's principal value of largest size. A coupling is the size of eQVzz/h, for the isotope's tabulated quadrupole moment Q (Stone, IAEA, INDC(NDS)-0833, 2021).", "Spin–orbit coupling is left out, which can move the gradients at and beside Ir. In our tests it moved some heavy elements' by next to nothing, and Bi's in Bi₂Se₃ by over half.", "The remaining notes are on the crystal's structure and ground state.", "The ground state leaves out spin–orbit coupling, which may narrow its gap.", "r²SCAN+U can choose the wrong magnetic order, or give one to a crystal that really has none."], "caution": "Some of these results are doubtful; see the notes after them.", "values": {"sites": {"Ba": {"Vzz_1e21_V_per_m2": -5.61, "asymmetry": 0.13, "isotope": "137Ba", "quadrupole_coupling_size_MHz": 32.0, "highest_NQR_line_MHz": 16.0}, "Co": {"Vzz_1e21_V_per_m2": 1.5, "asymmetry": 0.32, "isotope": "59Co", "quadrupole_coupling_size_MHz": 15.3, "highest_NQR_line_MHz": 3.24}, "Ir": {"Vzz_1e21_V_per_m2": -41.1, "asymmetry": 0.06, "Vzz_axis": "along c", "isotope": "191Ir", "quadrupole_coupling_size_MHz": 810, "highest_NQR_line_MHz": 405}, "O": {"Vzz_1e21_V_per_m2": 6.21, "asymmetry": 0.83, "isotope": "17O", "quadrupole_coupling_size_MHz": 3.84, "highest_NQR_line_MHz": 1.04}}}, "structure": {"cell": {"a": 5.079, "c": 5.667}, "sites": [["Ba", "1a", 0, 0, 0], ["Co", "1d", "1/3", "2/3", 0.5], ["Ir", "1f", "2/3", "1/3", 0.5], ["O", "6l", 0.0044, 0.397, 0.6874]], "relaxed_in": "r²SCAN+U (U = 2.3 eV on Co)", "starting_structure": "a calculated one from the Alexandria database"}, "ground_state": {"method": "r²SCAN+U", "program": "dft", "energy_above_hull_meV_per_atom": 40, "magnetic_order": "antiferromagnetic"}, "notes_on_the_results": {"notes": ["By Löwdin's projections in the DFT code, Ir's d orbitals hold 6.55 electrons, and dxy + dx²−y² − (dxz + dyz)/2 − dz² is −0.42, with z along the axis of Vzz. These counts move charge from anions to cations, so they compare only between sites with like neighbours, and to about 0.03 electron. A positive imbalance makes Vzz more positive, but uneven p orbitals, which aren't counted, often outweigh it.", "The gradient at Ir is less sure than the known error says.", "The gradients are those of the magnetic state, whose order, uneven filling of the orbitals or slight distortion can give a site a gradient or an asymmetry that the structure's symmetry forbids. Where it makes a site's atoms differ, the largest is given. Vzz runs from +5.67 to +6.21 at O. An NQR line leaves out the hyperfine field of that order, which would split it.", "Where the asymmetry is near 1, Vzz's sign and axis say little.", "The remaining notes are on the crystal's structure and ground state.", "In its magnetic order, a distortion strains the crystal by up to 0.6% and shifts atoms by up to 0.01 Å, which is averaged out in the structure that is given.", "Where a spin is spread over several atoms, as here, the gap in r²SCAN+U was mostly from a tenth to nearly all of HSE06's in our tests."]}, "run_times": {"this_property": ["r²SCAN+U single point with electric field gradients, 2 runs (18 atoms, 360 k-points, spin-polarised): 67 s to 2.4 min each on 16 vCPUs (Intel Xeon).", "r²SCAN+U single point (18 atoms, 360 k-points, spin-polarised): 1.9 min on 16 vCPUs (AMD EPYC).", "Together these used 87 vCPU-minutes."]}}